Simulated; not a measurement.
{"material": "amorphous SiO₂/largely crystalline HfO₂ with an oxide layer of Ga, at 3.6×10¹⁴ cations/cm²", "family": "thinner and thicker dipole layers between amorphous silica and largely crystalline hafnia", "design": {"dopant": "Ga", "codopant": null, "share": 50, "cations": 4}, "added_cations_1e14_per_cm2": {"Ga": 3.63}, "method": "Learned potentials made this structure. NEP89 quenched the two films, and PET-MAD relaxed them, and then, with every mass set to 25 u, melted the middle of the stack at 5000 K, held it at 3200 K for 4.5 ps, cooled it to 1400 K in 9 ps and then to 100 K, and relaxed it. r²SCAN at 500 eV (PAW, Γ point, dipole correction) then relaxed it for up to 12 steps, towards 0.12 eV/Å. Atoms tagged 0 stayed where the potentials put them, and those tagged 2 moved as one body. The undoped stacks' and crystalline oxides' values were calculated beforehand in the DFT code, with the same PAW files. A threshold shift is the vacuum step of a blank, which is the same stack with a layer of HfO₂, less this stack's. The blank's layer has as many cations as this one. What HSE06 adds to the blank is taken from a blank with eight. No cell was tested for whether bonds still join the silica to the hafnia.", "check_against_measurements": "At this dose the method failed its check. With La, Al and Y, mean shifts from the blank were 0.165 V off, where predicting no shift gives 0.166, though the three came out in the measured order. From the stack with no layer, which wasn't the check's zero, they were 0.05 V off. The measured values were interpolated or scaled from other doses, and the other elements and quantities are unchecked at this one. No measured shift was compared for Ga.", "limits": "There is no silicon channel, gate metal or fixed charge, and the layer was put at the interface by hand. The potentials have no explicit long-range electrostatics. PET-MAD's energies favour large dipoles more than r²SCAN's do, so it probably exaggerates differences between layers. The slab's free faces can set its gap. The melt's height is fixed by an assumed volume for each oxide, which the added thickness mostly repeats.", "note": "This is one small glass. Its step scatters from glass to glass by 0.6 to 1.2 V, depending on the layer, so only the mean of many is a prediction. A state's shares are as the DFT code divides it among the atoms, and another division would give other shares.", "zero_of_the_shifts": "The blank only adds HfO₂ to HfO₂, which should shift nothing, yet its vacuum step lies 0.21 ± 0.05 V from that of the stack with no layer, for an unknown cause. So the zero of these shifts is unsure by about that much, and those from the blank were mostly more negative than the measured ones.", "threshold_shift_of_all_cells_V": {"mean": 0.1, "standard_error": 0.074, "cells": 126, "mean_from_the_stack_with_no_layer": 0.311}, "r2SCAN": {"vacuum_step_hafnia_less_silica_eV": -1.848, "slab_gap_eV": 3.68, "highest_filled_state_shares": {"Si": 0.03, "O": 0.96, "Hf": 0.01, "Ga": 0.01}, "lowest_empty_state_shares": {"Si": 0.01, "O": 0.51, "Hf": 0.31, "Ga": 0.17}, "threshold_shift_V": 1.246, "largest_force_left_eV_per_angstrom": 0.083, "dopants": {"Ga": {"effective_coordination_number": 3.9, "oxygen_bond_angstrom": 1.867, "share_of_its_oxygens_on_Si": 0.42, "share_of_its_oxygens_on_Hf": 0.58}}, "Si_O_Si_bridges": 44, "oxygens_on_one_Si": 8, "O_O_bonds": 0}, "structure_from_the_learned_potentials": {"cell_angstrom": [10.5, 10.5, 28.0], "elements": "Si Si O O O O O Si O O Si O O O Si O O O Si O O Si Si O O O O Si O O O O Si O Si O Si O Si O O O O O Si O Si Si Si O O Si Si O O O O O O Si O O O O O Si O Si Si O Si O O O O Hf O Hf Hf Hf O O O O O O Hf Hf Hf O O O Hf Hf Hf O O O O O Hf O O O O Hf Hf O O Hf O Hf O O O Hf Hf O O O Hf Hf O O Hf O Hf Hf O Hf O Hf O O O O O O O O O O O O Ga O O Ga O Ga O O O Ga", "tags": "0001110101000000110010010001101100011110110111111000000001011011000101102221221221121121121221121121222211112222121212121211112221221111111122221111111111", "positions_angstrom": [[7.484, 8.54, 6.43], [7.099, 0.85, 6.419], [1.597, 6.34, 6.088], [5.113, 10.433, 11.708], [4.885, 4.555, 12.159], [7.813, 0.288, 11.852], [4.735, 9.194, 9.097], [3.688, 9.622, 11.911], [6.748, 2.186, 5.553], [9.916, 1.778, 11.47], [2.865, 2.581, 6.556], [6.34, 3.605, 7.663], [8.898, 7.745, 6.477], [1.711, 3.65, 6.119], [1.023, 4.974, 6.73], [5.766, 0.5, 7.319], [2.738, 6.191, 11.882], [7.308, 4.808, 12.461], [5.43, 6.338, 6.194], [4.28, 2.982, 5.915], [6.307, 2.423, 11.496], [6.027, 9.98, 8.569], [9.657, 0.68, 8.249], [10.19, 4.467, 10.19], [5.428, 6.012, 7.809], [2.886, 7.628, 8.045], [1.308, 4.886, 8.332], [3.322, 4.722, 11.78], [0.345, 7.129, 11.069], [9.919, 5.189, 6.538], [6.576, 0.488, 9.679], [9.8, 4.827, 12.834], [6.574, 5.019, 8.446], [10.076, 2.051, 9.044], [5.82, 3.424, 6.122], [1.595, 2.815, 10.282], [6.392, 0.807, 11.248], [3.013, 1.763, 14.82], [10.222, 7.963, 12.342], [6.456, 7.503, 5.764], [2.633, 3.861, 12.98], [8.586, 6.198, 10.641], [7.07, 8.876, 7.979], [3.917, 8.405, 12.939], [6.233, 4.056, 11.488], [6.43, 4.649, 9.991], [8.6, 5.742, 12.219], [2.328, 0.426, 14.159], [9.312, 0.239, 11.205], [3.097, 2.569, 8.155], [2.08, 8.963, 5.959], [1.762, 10.338, 6.789], [2.645, 7.499, 6.44], [8.332, 1.097, 7.439], [2.472, 10.2, 8.233], [7.482, 9.965, 5.619], [10.321, 6.966, 8.489], [2.853, 9.062, 10.576], [4.007, 6.961, 5.751], [10.091, 6.146, 9.994], [2.735, 0.231, 12.606], [2.395, 1.121, 6.035], [9.394, 10.28, 9.606], [3.378, 4.456, 10.133], [0.201, 0.15, 7.119], [9.241, 6.435, 7.367], [7.943, 5.784, 8.059], [10.494, 2.849, 10.351], [3.154, 8.936, 8.967], [10.048, 9.516, 11.982], [2.349, 3.709, 9.153], [5.884, 4.93, 5.466], [5.603, 4.218, 20.517], [5.605, 7.718, 20.51], [8.131, 0.724, 20.711], [0.052, 7.742, 18.433], [8.128, 7.723, 20.708], [4.347, 0.718, 22.094], [5.364, 0.877, 18.464], [9.596, 4.22, 22.106], [2.877, 7.715, 20.701], [2.866, 9.7, 15.093], [3.865, 7.712, 16.921], [0.356, 0.731, 20.513], [4.326, 2.487, 18.223], [9.542, 2.681, 18.024], [4.348, 4.216, 22.1], [0.163, 0.794, 18.394], [2.598, 9.388, 16.985], [5.636, 2.47, 22.474], [9.218, 0.577, 16.666], [0.352, 4.218, 20.523], [9.597, 7.721, 22.095], [8.013, 6.136, 17.081], [0.414, 4.176, 18.421], [3.197, 2.464, 22.529], [6.7, 9.426, 18.882], [1.488, 4.453, 16.799], [0.388, 9.473, 22.457], [1.452, 9.373, 18.812], [1.765, 9.469, 20.99], [0.354, 7.717, 20.513], [2.881, 0.721, 20.704], [3.198, 9.466, 22.515], [9.525, 5.834, 18.365], [2.858, 5.964, 17.132], [7.884, 2.359, 16.943], [9.186, 7.889, 16.826], [8.447, 5.976, 22.528], [9.6, 0.722, 22.098], [5.607, 0.728, 20.515], [1.761, 2.468, 21.003], [1.257, 7.639, 16.737], [5.636, 9.469, 22.462], [4.294, 5.881, 18.602], [7.013, 5.971, 21.0], [5.364, 4.184, 18.187], [8.128, 4.221, 20.72], [4.086, 4.495, 16.402], [3.198, 5.971, 22.526], [5.336, 7.73, 18.353], [7.015, 9.473, 20.998], [0.66, 3.072, 14.888], [8.712, 2.601, 15.103], [7.981, 9.481, 17.309], [6.793, 6.071, 18.77], [4.345, 7.716, 22.09], [1.76, 5.965, 21.002], [8.449, 9.472, 22.526], [2.593, 3.657, 14.942], [0.387, 5.973, 22.474], [7.012, 2.472, 21.005], [6.672, 0.684, 16.886], [6.829, 2.502, 18.82], [7.041, 4.267, 16.822], [1.308, 0.583, 16.84], [9.419, 9.538, 18.724], [0.776, 7.775, 13.619], [8.846, 7.24, 12.899], [4.196, 9.787, 18.183], [8.449, 2.471, 22.534], [5.636, 5.97, 22.466], [0.388, 2.468, 22.477], [2.877, 4.217, 20.717], [9.662, 4.049, 14.445], [1.383, 2.448, 18.948], [1.548, 6.039, 18.859], [0.479, 6.768, 15.208], [6.711, 7.79, 16.844], [10.405, 1.395, 15.363], [9.524, 5.623, 15.514], [0.699, 0.398, 14.145], [2.269, 6.069, 14.886], [2.668, 7.183, 13.357]]}, "structure_after_r2SCAN": {"cell_angstrom": [10.5, 10.5, 28.0], "elements": "Si Si O O O O O Si O O Si O O O Si O O O Si O O Si Si O O O O Si O O O O Si O Si O Si O Si O O O O O Si O Si Si Si O O Si Si O O O O O O Si O O O O O Si O Si Si O Si O O O O Hf O Hf Hf Hf O O O O O O Hf Hf Hf O O O Hf Hf Hf O O O O O Hf O O O O Hf Hf O O Hf O Hf O O O Hf Hf O O O Hf Hf O O Hf O Hf Hf O Hf O Hf O O O O O O O O O O O O Ga O O Ga O Ga O O O Ga", "tags": "0001110101000000110010010001101100011110110111111000000001011011000101102221221221121121121221121121222211112222121212121211112221221111111122221111111111", "positions_angstrom": [[7.484, 8.54, 6.43], [7.099, 0.85, 6.419], [1.597, 6.34, 6.088], [5.105, 10.506, 11.704], [4.863, 4.578, 12.154], [7.8, 0.341, 11.856], [4.735, 9.194, 9.097], [3.662, 9.73, 11.876], [6.748, 2.186, 5.553], [9.86, 1.868, 11.455], [2.865, 2.581, 6.556], [6.34, 3.605, 7.663], [8.898, 7.745, 6.477], [1.711, 3.65, 6.119], [1.023, 4.974, 6.73], [5.766, 0.5, 7.319], [2.839, 6.347, 11.751], [7.284, 4.91, 12.446], [5.43, 6.338, 6.194], [4.28, 2.982, 5.915], [6.318, 2.474, 11.486], [6.027, 9.98, 8.569], [9.657, 0.68, 8.249], [10.125, 4.508, 10.153], [5.428, 6.012, 7.809], [2.886, 7.628, 8.045], [1.308, 4.886, 8.332], [3.327, 4.836, 11.703], [0.311, 7.179, 11.036], [9.919, 5.189, 6.538], [6.577, 0.497, 9.675], [9.786, 5.037, 12.746], [6.574, 5.019, 8.446], [10.076, 2.051, 9.044], [5.82, 3.424, 6.122], [1.571, 2.879, 10.28], [6.388, 0.857, 11.232], [2.953, 1.983, 14.674], [10.178, 8.062, 12.264], [6.456, 7.503, 5.764], [2.533, 4.06, 12.889], [8.537, 6.294, 10.574], [7.07, 8.876, 7.979], [3.867, 8.554, 12.955], [6.224, 4.103, 11.486], [6.425, 4.678, 9.993], [8.534, 5.888, 12.154], [2.263, 0.651, 14.011], [9.29, 0.32, 11.19], [3.097, 2.569, 8.155], [2.08, 8.963, 5.959], [1.762, 10.338, 6.789], [2.645, 7.499, 6.44], [8.332, 1.097, 7.439], [2.472, 10.2, 8.233], [7.482, 9.965, 5.619], [10.321, 6.966, 8.489], [2.842, 9.104, 10.57], [4.007, 6.961, 5.751], [10.058, 6.179, 9.973], [2.711, 0.395, 12.482], [2.395, 1.121, 6.035], [9.367, 10.305, 9.61], [3.39, 4.496, 10.083], [0.201, 0.15, 7.119], [9.241, 6.435, 7.367], [7.943, 5.784, 8.059], [10.468, 2.901, 10.323], [3.154, 8.936, 8.967], [10.063, 9.62, 11.952], [2.349, 3.725, 9.134], [5.884, 4.93, 5.466], [5.468, 4.493, 20.343], [5.47, 7.994, 20.336], [7.996, 1.0, 20.537], [-0.078, 8.01, 18.265], [7.993, 7.998, 20.534], [4.212, 0.993, 21.92], [5.255, 1.139, 18.289], [9.461, 4.496, 21.932], [2.742, 7.99, 20.527], [2.784, 9.941, 14.968], [3.746, 7.957, 16.776], [0.221, 1.006, 20.338], [4.214, 2.751, 18.097], [9.424, 2.962, 17.808], [4.213, 4.492, 21.925], [0.039, 1.067, 18.221], [2.48, 9.625, 16.836], [5.502, 2.746, 22.3], [9.107, 0.83, 16.489], [0.217, 4.494, 20.349], [9.462, 7.997, 21.921], [7.899, 6.392, 16.921], [0.279, 4.443, 18.253], [3.062, 2.739, 22.354], [6.581, 9.705, 18.706], [1.409, 4.686, 16.671], [0.253, 9.748, 22.283], [1.323, 9.637, 18.646], [1.63, 9.744, 20.816], [0.219, 7.992, 20.338], [2.746, 0.997, 20.529], [3.063, 9.742, 22.341], [9.404, 6.106, 18.213], [2.772, 6.201, 17.008], [7.759, 2.621, 16.74], [9.068, 8.142, 16.668], [8.312, 6.252, 22.353], [9.465, 0.998, 21.923], [5.472, 1.004, 20.341], [1.626, 2.744, 20.828], [1.147, 7.876, 16.579], [5.501, 9.745, 22.287], [4.198, 6.141, 18.464], [6.878, 6.246, 20.825], [5.268, 4.442, 18.029], [7.993, 4.497, 20.546], [4.009, 4.723, 16.282], [3.063, 6.246, 22.351], [5.225, 8.008, 18.18], [6.88, 9.748, 20.824], [0.575, 3.28, 14.794], [8.6, 2.825, 14.917], [7.863, 9.743, 17.125], [6.687, 6.335, 18.606], [4.21, 7.991, 21.915], [1.625, 6.241, 20.828], [8.314, 9.747, 22.352], [2.516, 3.869, 14.848], [0.252, 6.248, 22.299], [6.878, 2.748, 20.83], [6.558, 0.952, 16.709], [6.72, 2.764, 18.643], [6.936, 4.53, 16.649], [1.191, 0.83, 16.679], [9.286, 9.806, 18.547], [0.745, 7.887, 13.519], [8.767, 7.397, 12.811], [4.081, 10.046, 18.02], [8.314, 2.746, 22.359], [5.501, 6.245, 22.292], [0.254, 2.743, 22.302], [2.742, 4.493, 20.543], [9.586, 4.254, 14.336], [1.242, 2.715, 18.776], [1.43, 6.307, 18.696], [0.421, 6.922, 15.096], [6.595, 8.045, 16.686], [10.323, 1.603, 15.209], [9.451, 5.819, 15.416], [0.637, 0.633, 13.976], [2.212, 6.225, 14.781], [2.63, 7.294, 13.242]]}, "run_times": ["melt and quench of 2 cells with the learned potential PET-MAD, 64 runs (154 atoms): 1,950 to 4,652 s each on 4 vCPUs (AMD EPYC, Intel Xeon).", "r²SCAN relaxation, 128 runs (154 atoms): 86 to 663 s each on 16 vCPUs (AMD EPYC, Intel Xeon).", "HSE06 single point, 4 runs (154 atoms): 330 to 685 s each on 16 vCPUs (AMD EPYC, Intel Xeon)."]}